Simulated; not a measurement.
{"formula": "NiPd12Au6", "space_group": "R-3", "property": "Bader charges", "method": {"name": "r²SCAN, with Bader's analysis of the density", "program": "our DFT code", "known_error": "In our tests on over 100 crystals, our DFT code's and VASP's mean charges of an element differed by 0.01 e in the median, and by about 0.3 e at most, in perchlorates, where our DFT code's match a calculation with all the electrons."}, "notes": ["A Bader charge is not an oxidation state: in a salt it's usually smaller, and in an alloy it also counts how the atoms share the space.", "Our own script averages the atoms' charges, and gives any maximum of the density on a bond between two like atoms of a non-metal or metalloid to those atoms.", "Electrons between the atoms, as in an electride, count as an atom's unless the density has a maximum there.", "The values leave out spin–orbit coupling.", "The remaining notes are on the crystal's structure and ground state.", "r²SCAN can give a metal moments that are too large, or that the real one lacks, and can choose the wrong order."], "structure": {"cell": {"a": 12.248, "c": 6.839}, "sites": [["Ni", "3a", 0, 0, 0], ["Pd", "18f", 0.0173, 0.1365, 0.6735], ["Pd", "18f", 0.0745, 0.5624, 0.6645], ["Au", "18f", 0.0342, 0.2794, 0.3374]], "relaxed_in": "r²SCAN", "starting_structure": "a calculated one from the Alexandria database"}, "values": {"mean_charges_e": {"Ni": 0.49, "Pd": 0.01, "Au": -0.1}, "mean_basin_volumes_Å3": {"Ni": 11.5, "Pd": 15.2, "Au": 17.1}}, "ground_state": {"method": "r²SCAN", "program": "our DFT code", "energy_above_hull_meV_per_atom": 20, "magnetic_order": "ferromagnetic"}, "run_times": {"this_property": ["Our DFT code, r²SCAN single point with Bader charges (19 atoms, 320 k-points, spin-polarised): 2.5 min on 16 vCPUs (Intel Xeon)."]}}